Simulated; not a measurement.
{"formula": "SrMg2RuGa", "space_group": "P4/mmm", "property": "electric field gradients and quadrupole couplings", "method": {"name": "r²SCAN", "program": "dft", "known_error": "In our tests on 74 crystals, 83 quadrupole couplings of various elements lay typically 10% from the measured ones, and within 25% four times in five, though small ones can be far off."}, "notes": ["The gradients are for atoms at rest. Vzz is the tensor's principal value of largest size. A coupling is the size of eQVzz/h, for the isotope's tabulated quadrupole moment Q (Stone, IAEA, INDC(NDS)-0833, 2021)."], "caution": "Some of these results are doubtful; see the notes after them.", "structure": {"cell": {"a": 4.992, "c": 4.849}, "sites": [["Sr", "1a", 0, 0, 0], ["Mg", "2e", 0, 0.5, 0.5], ["Ru", "1d", 0.5, 0.5, 0.5], ["Ga", "1c", 0.5, 0.5, 0]], "relaxed_in": "r²SCAN", "starting_structure": "a calculated one from the Alexandria database"}, "values": {"sites": {"Sr": {"Vzz_1e21_V_per_m2": -0.56, "asymmetry": 0.0, "isotope": "87Sr", "quadrupole_coupling_size_MHz": 4.12, "highest_NQR_line_MHz": 0.686}, "Mg": {"Vzz_1e21_V_per_m2": -3.39, "asymmetry": 0.22, "isotope": "25Mg", "quadrupole_coupling_size_MHz": 16.3, "highest_NQR_line_MHz": 4.84}, "Ru": {"Vzz_1e21_V_per_m2": -5.83, "asymmetry": 0.0, "isotope": "101Ru", "quadrupole_coupling_size_MHz": 64.8, "highest_NQR_line_MHz": 19.4}, "Ga": {"Vzz_1e21_V_per_m2": -17.5, "asymmetry": 0.0, "Vzz_axis": "along c (towards a neighbouring Ru)", "isotope": "69Ga", "quadrupole_coupling_size_MHz": 72.3, "highest_NQR_line_MHz": 36.2}}}, "ground_state": {"method": "r²SCAN", "program": "dft", "energy_above_hull_meV_per_atom": 80, "magnetic_order": "none"}, "notes_on_the_results": {"notes": ["By Löwdin's projections, Ga's p orbital along the axis of Vzz holds 1.01 electrons, and the two across it 0.80 each on average. These counts move charge from anions to cations, so they compare only between sites with like neighbours, and to about 0.03 electron. In our tests such counts followed large changes of a gradient, but not always those of about 10%.", "At Sr, Mg and Ru, a coarser mesh of k-points may change the gradient by up to a quarter, or by 0.04 × 10²¹ V/m² where it is small."]}, "run_times": {"this_property": ["r²SCAN single point with electric field gradients, 2 runs (5 atoms): 24 s (1,458 k-points) and 52 s (3,168 k-points) on 4 vCPUs (Intel Xeon).", "r²SCAN single point (5 atoms, 686 k-points): 23 s on 4 vCPUs (Intel Xeon).", "Together these used 6.6 vCPU-minutes."]}}